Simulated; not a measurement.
{"formula": "CsYCdSe3", "space_group": "Cmcm", "property": "refractive index and optical absorption", "method": {"name": "r²SCAN+rVV10 by independent particles, moved to HSE06's gap, without excitons, local fields, phonons or spin–orbit coupling", "program": "dft", "known_error": "In our tests on 54 crystals with direct gaps over 1.2 eV, it missed the refractive index measured below the gap by 3% on average, while Abbe numbers were about a quarter too high, and absorption near the edge was often only half the measured."}, "notes": ["The onsets share the error of HSE06's gap. In our tests on 150 semiconductors to which it gave 1 to 4 eV, HSE06 missed the measured gap by 0.3 eV on average, and was up to about 1 eV too narrow in ionic ones.", "The remaining notes are on the crystal's structure and ground state.", "The gap in r²SCAN+rVV10 is typically 20 to 30% too narrow, by our tests."], "caution": "Some of these results are doubtful; see the notes after them.", "values": {"refractive_index_at_long_wavelengths": 2.31, "electronic_permittivity": 5.32, "refractive_index_at_589_nm": 2.45, "refractive_index_at_589_nm_by_polarisation": {"along a": 2.48, "along b": 2.35, "along c": 2.51}, "birefringence_at_long_wavelengths": 0.122, "birefringence_at_589_nm": 0.159, "abbe_number": 12, "onset_of_direct_absorption_at_1_per_μm_eV": 3.22, "onset_above_band_gap_eV": 0.08, "onset_of_direct_absorption_at_10_per_μm_eV": 3.64, "direct_absorption_at_589_nm_per_μm": 0, "efficiency_of_an_ideal_solar_cell_0.5_μm_thick_by_direct_absorption_percent": 2.7}, "structure": {"cell": {"a": 4.247, "b": 15.82, "c": 11.094}, "sites": [["Cs", "4c", 0, 0.2571, 0.25], ["Y", "4a", 0, 0, 0], ["Cd", "4c", 0, 0.5431, 0.25], ["Se", "4c", 0, 0.9407, 0.25], ["Se", "8f", 0, 0.379, 0.5444]], "relaxed_in": "r²SCAN+rVV10", "starting_structure": "a measured one from the Crystallography Open Database"}, "measured": ["The measured optical gap is 2.54 eV, for light along the 11.1 Å axis, at an unstated temperature, by optical absorption, on a single crystal, taken here to be of the form with space group Cmcm (Mitchell et al., Inorganic Chemistry, 2003).", "A measured optical gap includes the effect of vibrations, which usually narrow it, by as much as 1 eV in the widest gaps. The exciton's binding lowers it too, and only some calculations include that. It can lie above a calculated one where the gap is indirect or forbidden, or where it is read from a Tauc plot, which depends on the kind of transition that is assumed."], "ground_state": {"method": "r²SCAN+rVV10", "program": "dft", "energy_above_hull_meV_per_atom": 0, "magnetic_order": "none"}, "notes_on_the_results": {"notes": ["Every transition is moved up by 0.46 eV, which makes the least direct gap 3.14 eV, as in HSE06. That is also its band gap.", "The transition across r²SCAN+rVV10's least direct gap, at Γ, is allowed: its Kane energy 2|p|²/m is 1.38 eV, as a mean over polarisations (4.1 along a, 0.00 along b and 0.00 along c). Another strong transition lies only 0.10 eV higher, and isn't counted.", "The polarisations' onsets lie close together: their spread, from where one reaches 1 per μm to where all do, is 0.08 eV.", "Up to 10 eV, the mean ε₂, smoothed, has peaks of 8.8 at 4.5 eV and 8.1 at 5.3 eV.", "Sunlight (AM1.5G) offers 1.2 mA/cm² above the band gap of 3.14 eV, of which a film 500 nm thick on a mirror, with no reflection at its front, absorbs 1.0. With only the radiative loss of a perfect absorber with that gap, a film's efficiency would be 2.7%.", "Spin–orbit coupling, which is left out, narrows the least direct gap by 0.12 eV, and may move the onsets by as much."]}, "run_times": {"this_property": ["HSE06 single point with band energies (12 atoms, 24 k-points, bands at 3 k-points): 16 s on 16 vCPUs (AMD EPYC).", "r²SCAN+rVV10 single point with independent-particle optics, 2 runs (12 atoms, 81 k-points): 40 s (1 k-point for the optics, 38 empty bands) and 7.7 min (76 empty bands) on 4 vCPUs (AMD EPYC).", "Together these used 38 vCPU-minutes."]}}